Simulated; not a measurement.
{"formula": "C42H24N4", "space_group": "P-1", "property": "effective masses", "method": {"name": "r²SCAN+rVV10 without spin–orbit coupling or phonons, as the bare bands' conductivity masses, averaged over each edge's carriers at 300 K", "program": "The DFT code and BoltzTraP2 26.3.1", "known_error": "We have no test on crystals of molecules, whose masses depend strongly on the functional, and whose real carriers often hop as small polarons."}, "notes": ["A carrier's mass is the harmonic mean over directions.", "The distance to the next band is the least at one k-point, among the states within 0.1 eV of the edge.", "Values are capped at 50 mₑ. A heavier mass is only rough, and the interpolation's noise can make it far too light.", "Coordinates of k are in the reciprocal axes of the conventional cell."], "caution": "The crystal's structure or ground state is in some doubt; see the notes after the results.", "structure": {"cell": {"a": 6.938, "b": 10.853, "c": 11.058, "alpha": 57.24, "beta": 88.97, "gamma": 87.55}, "sites": [["C", "2i", 0.0077, 0.0445, 0.3531], ["C", "2i", 0.0172, 0.0893, 0.2058], ["C", "2i", 0.055, 0.77, 0.9017], ["C", "2i", 0.0734, 0.8566, 0.6109], ["C", "2i", 0.0806, 0.9019, 0.461], ["C", "2i", 0.1001, -0.0069, 0.169], ["C", "2i", 0.1344, 0.6755, 0.8657], ["C", "2i", 0.1442, 0.7189, 0.7219], ["C", "2i", 0.158, 0.8101, 0.4187], ["C", "2i", 0.1676, 0.8548, 0.2746], ["C", "2i", 0.2231, 0.4552, 0.3855], ["C", "2i", 0.2535, 0.428, 0.5204], ["C", "2i", 0.3662, 0.5205, 0.2788], ["C", "2i", 0.4077, 0.009, 0.8305], ["C", "2i", 0.4257, 0.1, 0.5336], ["C", "2i", 0.4315, 0.1411, 0.3937], ["C", "2i", 0.4281, 0.4659, 0.5544], ["C", "2i", 0.4412, 0.2257, 0.101], ["C", "2i", 0.4636, 0.4402, 0.6919], ["C", "2i", 0.487, 0.9146, 0.79], ["C", "2i", 0.4936, 0.9571, 0.6456], ["H", "2i", 0.0452, 0.7377, 1.0132], ["H", "2i", 0.1124, 0.0306, 0.0563], ["H", "2i", 0.0894, 0.4247, 0.3608], ["H", "2i", 0.145, 0.3756, 0.6034], ["H", "2i", 0.1922, 0.5677, 0.9471], ["H", "2i", 0.2147, 0.7015, 0.4984], ["H", "2i", 0.211, 0.6426, 0.6979], ["H", "2i", 0.2326, 0.7811, 0.2464], ["H", "2i", 0.3428, 0.54, 0.1729], ["H", "2i", 0.3682, 0.176, 0.5614], ["H", "2i", 0.3558, 0.3871, 0.775], ["H", "2i", 0.3788, 0.2498, 0.3102], ["N", "2i", 0.3392, 0.0891, 0.8595], ["N", "2i", 0.3777, 0.3418, 0.0173]], "relaxed_in": "r²SCAN+rVV10", "starting_structure": "a measured one from the Crystallography Open Database"}, "values": {"electron_mass_mₑ": 1.9, "electron_masses_by_direction_mₑ": {"along a": 0.69, "at 17° from the normal to the ab plane": 13, "at 18° from b": "over 50"}, "electron_density_of_states_mass_mₑ": 3.3, "effective_density_of_conduction_states_at_300_K_per_cm3": 1.5e+20, "conduction_bottom_at": "zone-boundary point k = (0, 0.5, 0.5)", "distance_to_the_next_conduction_band_eV": 1.2, "hole_mass_mₑ": 1.9, "hole_masses_by_direction_mₑ": {"along a": 0.64, "at 6° from c": 26, "at 6° from the normal to the ac plane": "over 50"}, "hole_density_of_states_mass_mₑ": 4.0, "effective_density_of_valence_states_at_300_K_per_cm3": 2e+20, "valence_top_at": "Γ", "distance_to_the_next_valence_band_eV": 0.51}, "ground_state": {"method": "r²SCAN+rVV10", "program": "dft", "energy_above_hull_meV_per_atom": 234, "magnetic_order": "none"}, "notes_on_the_results": {"notes": ["Electrons, whose edge lies at the zone-boundary point k = (0, 0.5, 0.5): 0.69 mₑ along a, 12.6 at 17° from the normal to the ab plane and 56 at 18° from b, with a harmonic mean of 1.94. Their density-of-states mass, with all bands and valleys, is 3.28 mₑ. At the edge's own wavevector, the next band lies 1.35 eV higher. Among the states within 0.1 eV of the edge, that vertical distance falls to about 1.20 eV.", "Holes, whose edge lies at Γ: 0.64 mₑ along a, 26.4 at 6° from c and 190 at 6° from the normal to the ac plane, with a harmonic mean of 1.87. Their density-of-states mass, with all bands and valleys, is 4.01 mₑ. At the edge's own wavevector, the next band lies 0.59 eV lower. Among the states within 0.1 eV of the edge, that vertical distance falls to about 0.51 eV.", "The remaining notes are on the crystal's structure and ground state.", "In our tests on crystals of molecules, so narrow a gap in r²SCAN+rVV10 was typically 25 to 40% narrower than HSE06's, which may itself be too narrow."]}, "run_times": {"this_property": ["r²SCAN+rVV10 single point with band energies, 5 runs (70 atoms, 36 k-points): from 40 s (bands at 42 k-points) to 2.4 min (bands at 320 k-points) on 16 vCPUs (Intel Xeon), summing to 7.2 min.", "BoltzTraP2, band interpolation and Boltzmann transport (70 atoms, 2 bands, 462 irreducible k-points): 4 s on 4 vCPUs (AMD EPYC).", "Together these used 1.9 vCPU-hours."]}}